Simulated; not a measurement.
{"formula": "RbBiCr4O14", "space_group": "P2_1/c", "property": "point defect", "of": {"defect": "Bi on Rb's site"}, "method": {"name": "r²SCAN supercell at one k-point, searched from several starting structures in PBEsol, corrected for its size, and set against HSE06's band edges", "program": "VASP 6.6.1, with our DFT code for the band edges and the permittivity, and pydefect 0.10.1 for the correction"}, "notes": ["Charges from +4 to −2 were calculated, in a supercell of 160 atoms whose images lie 12.0 Å apart. There, at one mean-value k-point, away from Γ, VASP relaxed 27 defect structures with PBEsol, and then, with r²SCAN, the best at each charge that the defect held. A relaxation stops, often at its first step in the second functional, once it is predicted to gain under 4 meV more in the first or 8 meV in the second, and that gain is counted. One that runs out of steps may have up to 50 meV left. The size correction (after Kumagai and Oba) uses a static permittivity of 8 to 22 by axis.", "Each charge's spin was chosen at a k-point that splits degenerate levels, and in PBEsol unless another came close there, so a higher one may be the true one. Only the nearest neighbours are listed, so longer bonds may be left out. In such a compound of Bi and Cr, HSE06's gap may be too wide as well as too narrow, and the levels' depths err with it. The edges' error also passes into the formation energies of charged states, and of those with a shallow or localised carrier."], "caution": "Some of these results are doubtful; see the notes after them.", "values": {"host_band_gap_eV": 3.42, "stable_charges": [2, 1], "further_charges_may_be_stable": true, "transition_levels": [{"charges": "+2/+1", "above_valence_band_eV": 2.21, "below_conduction_band_eV": 1.21, "kind": "electron localised at the defect"}], "formation_energy_with_fermi_level_at_valence_band_top_eV": {"+2": -3.02, "+1": -0.81}, "formation_energy_with_fermi_level_in_mid_gap_eV": 0.41, "growth_for_these_energies": {"chemical_potentials_from_elements_at_0_K_eV": {"Bi": -4.17, "Rb": -4.6}, "in_equilibrium_with": ["solid Bi₂Cr₄O₁₅", "solid RbCr₃O₈ from the Materials Project", "solid RbBiCr₂O₈ from the Materials Project"]}, "unpaired_electrons": {"+2": 0, "+1": 1}, "capture_of_a_carrier": {"charge_before": 1, "captures": "hole", "zero_phonon_line_eV": 2.21, "relaxation_energy_eV": 0.74, "mean_phonon_energy_meV": 79, "huang_rhys_factor": null, "classical_barrier_to_nonradiative_capture_eV": 0.74, "emission_peak_if_radiative_eV": 1.48, "emission_width_at_300_K_eV": 0.6}}, "structure": {"cell": {"a": 8.88, "b": 17.04, "c": 8.3, "beta": 91.71}, "sites": [["Rb", "4e", -0.0029, 0.1234, 0.2639], ["Bi", "4e", 0.4913, 0.1245, 0.2911], ["Cr", "4e", 0.2341, 0.0518, 0.6315], ["Cr", "4e", 0.2695, 0.7033, 0.8377], ["Cr", "4e", 0.2846, 0.1845, 0.9159], ["Cr", "4e", 0.2984, 0.5589, 0.5871], ["O", "4e", 0.0566, 0.0476, 0.6387], ["O", "4e", 0.1267, 0.7066, 0.9466], ["O", "4e", 0.126, 0.2217, 0.8736], ["O", "4e", 0.1637, 0.5176, 0.4907], ["O", "4e", 0.2243, 0.6444, 0.6706], ["O", "4e", 0.2794, 0.1, 0.4705], ["O", "4e", 0.3035, 0.5369, 0.1335], ["O", "4e", 0.2933, 0.1607, 0.1086], ["O", "4e", 0.308, 0.7071, 0.2755], ["O", "4e", 0.3096, 0.1007, 0.7994], ["O", "4e", 0.3663, 0.5016, 0.7269], ["O", "4e", 0.4099, 0.6643, 0.9348], ["O", "4e", 0.4172, 0.2449, 0.8711], ["O", "4e", 0.4299, 0.5839, 0.4642]], "relaxed_in": "r²SCAN", "starting_structure": "a measured one from the Crystallography Open Database"}, "ground_state": {"method": "r²SCAN", "program": "our DFT code", "energy_above_hull_meV_per_atom": 1, "magnetic_order": "none"}, "notes_on_the_results": {"notes": ["Aligned by the mean electrostatic potential, HSE06's valence-band top lies 0.57 eV below r²SCAN's, and its conduction-band bottom 0.41 eV above r²SCAN's, whose gap is 2.44 eV with the supercell's settings. These values leave out spin–orbit coupling, which narrows the ground state's gap by 0.06 eV. Unless it is said below, a deep level stays put while those edges move, so its depth changes by that edge's shift.", "At the level (+2/+1) the electron is localised on a single Cr (one with 4 O neighbours). Its energy is taken from the orbital that it fills, in the distorted cell with that orbital empty, since r²SCAN would spread it out, and moves with the conduction-band bottom from r²SCAN to HSE06.", "At a charge of +2, it has 8 O at 2.24 to 3.46 Å, where Rb had 11 O at 3.01 to 3.65 Å (of which 3 O are now 3.77 to 3.97 Å away), and lies 0.5 Å off the site, and 4 O atoms have moved 1.2 to 1.3 Å off their sites. At a charge of −1, with three unpaired electrons and 75% of the atoms' spin on two Cr, it has 6 O at 2.16 to 3.20 Å, where Rb had 11 O at 3.01 to 3.65 Å (of which 5 O are now 3.30 to 4.50 Å away), and lies 1.1 Å off the site. At a charge of +1 the defect has the localised electron. 62% of its orbital is on one Cr, with 16% in all on two O nearby. The Cr's 4 bonds to O, of 1.60 to 1.72 Å, lengthen by between 0.01 and 0.05 Å.", "By these energies the crystal can't form from O₂ at 1000 K and 1 bar (−1.10 eV for O), so the growth that needs the least of that gas is taken, whether or not it is the best.", "At a charge of +1 the defect can capture a hole from the valence-band top, which frees 2.21 eV. The atoms then move, by 5.5 amu^½ Å in mass-weighted distance, and give 0.74 eV to phonons, so the emission peaks at 1.48 eV. Of that relaxation, 0.25 eV is the correction for the cell's size, mostly for the ions' polarisation beyond it. The motion and its forces are only those within the cell. By the forces that set off that motion, the phonons' mean energy is 79 meV, and so the Huang–Rhys factor is 9.3. That makes the band 0.57 eV wide at half its height in the cold, and 0.60 eV at 300 K. The two states' parabolas cross 0.74 eV up, which is the classical barrier to capture without light. Any error in HSE06's gap passes into these energies. Stiff modes rule the phonons' mean energy, and far softer ones the atoms' motion, so that Huang–Rhys factor can't be trusted. The hole is taken from its band's edge, though by this method it first traps itself in this crystal, by 0.52 eV, which would lower the zero-phonon line by as much. In our tests in GaN, this method's emission peaks were 0.15 to 0.9 eV too low.", "At a charge of −1, but for the move of the conduction-band bottom to HSE06's, electrons are bound hardly more deeply than in the perfect crystal, if at all, and may lie on the host. So that charge isn't counted. By this method an electron also traps itself in the perfect crystal, by 0.63 eV, so no more than the rest of its depth binds it to the defect. Whether a charge more negative than +1 is stable isn't known, since that turns on an energy that this method can't give.", "These numbers aren't settled, and are only for information. With the Fermi level at the valence-band top, the formation energy came out at 2.20 eV at a charge of 0 and 4.97 eV at −1. Counted from the valence-band top, the runs put the level (+1/−1) at 2.89 eV.", "With the Fermi level less than 1.51 eV above the valence-band top its energy is below zero, so it would form until it had pushed the Fermi level back.", "The remaining notes are on the crystal's structure and ground state.", "Without spin–orbit coupling, a wide gap in r²SCAN of an oxide of Bi is typically within about 10% of the measured edge of absorption."], "on_the_method": {"known_error": "This sort of defect wasn't checked systematically, but donors' levels deeper than 0.1 eV were 0.4 eV from measured ones on average, and anion vacancies' 0.6 eV; formation energies were 0.5 eV off for Schottky and Frenkel pairs, nearly all in halides, and a like calculation of neutral oxygen vacancies was 0.8 eV off."}}, "run_times": {"this_property": ["Our DFT code, r²SCAN single point (80 atoms, 8 k-points): 13 s on 16 vCPUs (AMD EPYC).", "Our DFT code, HSE06 single point with band energies (80 atoms, 4 k-points, bands at 3 k-points): 6.7 min on 32 vCPUs (AMD EPYC).", "Our DFT code, r²SCAN single point with band energies (80 atoms, 16 k-points, bands at 4 k-points): 65 s on 16 vCPUs (Intel Xeon).", "Our DFT code, r²SCAN DFPT Γ-point phonons, permittivity and Born charges with their ground state (80 atoms, 18 k-points, further k-points of its own for the field's response): 21 min on 16 vCPUs (AMD EPYC).", "pydefect, finite-size charge corrections, 32 runs: 2 to 11 s each on 4 vCPUs (AMD EPYC), summing to 1.9 min.", "Its runs, timed or not, include those on the perfect crystal, and any on an element, but not those behind its hull of competing phases."]}}